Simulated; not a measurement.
{"formula": "Rb2HgF5", "space_group": "C2/c", "property": "band gap and magnetic moments under pressure", "method": {"name": "r²SCAN, from cells of slightly less and more volume with the shape and atoms relaxed, at 0 K", "program": "dft", "known_error": "In our tests of r²SCAN on nine mostly stiff crystals without moments, the gap's dE/d ln V was on average 1.0 eV from the measured one and its dE/dP 7 meV per GPa, though a soft crystal's error per GPa can be many times that, and those tests say nothing of a magnet's slopes."}, "notes": ["The slopes leave out spin–orbit coupling, which can change them.", "The remaining notes are on the crystal's structure and ground state.", "r²SCAN can choose the wrong magnetic order, or give one to a crystal that really has none."], "caution": "Some of these results are doubtful; see the notes after them.", "values": {"gap_slope_with_pressure_meV_per_GPa": -20.8, "gap_slope_with_log_volume_eV": 0.62, "least_direct_gap_slope_with_log_volume_eV": 0.61, "log_moment_slope_with_log_volume": 0.06, "hydrostatic_bulk_modulus_GPa": 29.6}, "structure": {"cell": {"a": 12.609, "b": 6.118, "c": 9.027, "beta": 110.01}, "sites": [["Rb", "8f", 0.1635, 0.459, 0.3314], ["Hg", "4a", 0, 0, 0], ["F", "4e", 0, 0.1298, 0.25], ["F", "8f", 0.1234, 0.2438, 0.5902], ["F", "8f", 0.1321, 0.2193, 0.0354]], "relaxed_in": "r²SCAN", "starting_structure": "a guess, made by putting other elements into another crystal's structure, and relaxing or resizing it with learned potentials"}, "ground_state": {"method": "r²SCAN", "program": "dft", "energy_above_hull_meV_per_atom": 0, "band_gap_eV": 0.36, "band_gap_with_spin_orbit_eV": 0.38, "magnetic_order": "antiferromagnetic"}, "notes_on_the_results": {"notes": ["With 1% less and more volume (steps of 0.01 in ln V), and the shape and atoms relaxed, in the same magnetic order, the pressure changes by +0.30 and −0.29 GPa, which is a bulk modulus of 29.6 GPa. Each 1% of volume changes a by 0.45%, b by 0.38% and c by 0.15%, and the angles too.", "The r²SCAN gap changes by −6 meV when squeezed and by +6 meV when stretched, so dE/d ln V is 0.62 eV and dE/dP is −20.8 meV per GPa.", "The gap stays direct, so the least direct gap has nearly the same slope.", "The integral of the spin density's size, which is 0.15 μB per atom, changes by −0.06% when squeezed and by +0.06% when stretched, so d ln m/d ln V is 0.06.", "A slope of under 1 eV in the volume is within the method's error, so even its sign is unsure.", "The remaining notes are on the crystal's structure and ground state.", "The ground state's band edges weren't searched for again with spin–orbit coupling, so its gap with that may be too wide.", "In r²SCAN, a gap as narrow as this crystal's is often half the real one, or less."]}, "run_times": {"this_property": ["r²SCAN relaxation in a fixed cell, 11 runs (32 atoms, 72 k-points, spin-polarised): from 29 s (1 step) to 3.6 min (5 steps) on 16 vCPUs, summing to 23 min.", "r²SCAN single point with band energies, 3 runs (32 atoms, 72 k-points, spin-polarised): from 37 s to 1.7 min (both of those: bands at 65 k-points) on 16 vCPUs, summing to 4.0 min.", "Together these used 7.3 vCPU-hours."]}}